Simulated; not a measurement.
{"formula": "ZrNbRh6", "space_group": "P6_3/mmc", "property": "relaxed structure and formation energy", "method": {"name": "r²SCAN", "program": "dft", "known_error": "On alloys and other crystals with few anions or none in our tests, it missed measured formation enthalpies by 0.05 eV per atom and volumes by 1.5% on average. Its competing phases and elements may have used any of our builds. Put on one zero, their energies agreed within 0.13 meV per atom in nine of ten, but about one magnetic run in fifty ended in another state."}, "notes": ["A learned potential took the relaxation's first steps, and DFT finished it. No distortion of lower symmetry was looked for, except any that an order of spins or orbitals brings, so the crystal may be unstable against one.", "The hull is built from a list of measured and predicted phases of these elements, in the same method. Most of those were relaxed by a learned potential and then loosely by DFT, which in a few left the potential's cell as it was.", "In our tests the cohesive energies of 22 transition metals missed by 0.4 eV per atom on average, and a compound carries its elements' errors in proportion.", "The states at the Fermi level are averaged over about 0.1 eV.", "A label such as Rh1 counts that element's sites, in the structure's order.", "The formation energy is relative to ω-Zr (lower in r²SCAN than its usual form), bcc Nb and fcc Rh.", "Our list of phases has no other structure of this formula, so none was compared."], "values": {"formation_energy_eV_per_atom": -0.648, "energy_above_hull_meV_per_atom": 13, "cohesive_energy_eV_per_atom": 6.24, "band_gap_eV": 0.0, "states_at_fermi_level_per_eV_per_atom": 0.71, "unenhanced_sommerfeld_coefficient_mJ_per_K2_per_mol_of_atoms": 1.68, "density_g_per_cm3": 11.25, "volume_Å3_per_atom": 14.8, "magnetic_order": "none", "dimensions_of_bonding": 3, "is_polar": false, "nearest_neighbours_Å": {"Rh–Rh": 2.71, "Zr–Rh": 2.75, "Nb–Rh": 2.76}, "neighbours": {"Zr": "12 Rh (6 at 2.75 and 6 at 2.76 Å) [anticuboctahedron]", "Nb": "12 Rh at 2.76 Å [cuboctahedron]", "Rh1": "8 Rh (4 at 2.74 and 4 at 2.76 Å), 2 Zr at 2.75 Å and 2 Nb at 2.76 Å [cuboctahedron]", "Rh2": "8 Rh (2 at 2.71, 4 at 2.74 and 2 at 2.81 Å), 2 Zr at 2.76 Å and 2 Nb at 2.76 Å [anticuboctahedron]"}, "shortest_distances_of_other_pairs_Å": {"Zr–Nb": 3.9}, "lowest_mixture_of_other_formulas": [{"formula": "NbRh3", "space_group": "P6_3/mmc", "share_of_atoms": 0.5, "formation_energy_eV_per_atom": -0.582, "structure_is_from": "the Materials Project"}, {"formula": "ZrRh3", "space_group": "Pm-3m", "share_of_atoms": 0.5, "formation_energy_eV_per_atom": -0.74, "structure_is_from": "the Materials Project"}], "energy_above_that_mixture_meV_per_atom": 13}, "structure": {"cell": {"a": 5.526, "c": 8.951}, "sites": [["Zr", "2c", "1/3", "2/3", 0.25], ["Nb", "2a", 0, 0, 0], ["Rh", "6g", 0.5, 0, 0], ["Rh", "6h", 0.8304, 0.6608, 0.25]], "relaxed_in": "r²SCAN", "before_relaxation": {"source": "a calculated one, made by putting other elements into a structure from the Materials Project or the Crystallography Open Database and relaxing it with the learned potential PET-OMat", "space_group": "P6_3/mmc", "cell": {"a": 5.576, "c": 8.992}, "sites": [["Zr", "2c", "1/3", "2/3", 0.25], ["Nb", "2a", 0, 0, 0], ["Rh", "6g", 0.5, 0, 0], ["Rh", "6h", 0.8303, 0.6606, 0.25]]}}, "notes_on_the_results": {"notes": ["No lower state came from starting with parallel or opposed spins."]}, "run_times": {"relaxation_and_ground_state": ["r²SCAN single point, 16 runs (16 atoms): from 10 s (196 k-points, light settings) to 47 s (196 k-points, spin-polarised, light settings) on 4 vCPUs, summing to 5.6 min.", "r²SCAN single point, 3 runs (spin-polarised, light settings): from 28 s (16 atoms, 196 k-points) to 64 s (32 atoms, 96 k-points) on 16 vCPUs, summing to 2.1 min.", "r²SCAN single point (16 atoms, 196 k-points, spin-polarised, light settings): 4 s on one H100 GPU.", "r²SCAN relaxation, 2 runs (16 atoms): 18 s (245 k-points, 5 steps) and 62 s (486 k-points, 4 steps) on 4 vCPUs (AMD EPYC).", "r²SCAN single point with band energies (16 atoms, 245 k-points, bands at 95 k-points): 37 s on 4 vCPUs (Intel Xeon Platinum 8488C).", "Together these used 64 vCPU-minutes and 4 s of an H100."]}}